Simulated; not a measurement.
{"material": "amorphous SiO₂/largely crystalline HfO₂ with an oxide layer of 75% Sn and 25% Al", "family": "dipole layers between amorphous silica and largely crystalline hafnia", "design": {"dopant": "Sn", "codopant": "Al", "share": 25}, "added_cations_1e14_per_cm2": {"Al": 1.81, "Sn": 5.44}, "method": "Learned potentials made this structure. NEP89 quenched the two films, and PET-MAD relaxed them, and then, with every mass set to 25 u, melted the middle of the stack at 5000 K, held it at 3200 K for 4.5 ps, cooled it to 1400 K in 9 ps and then to 100 K, and relaxed it. r²SCAN at 500 eV (PAW, Γ point, dipole correction) then relaxed it for up to 12 steps, towards 0.12 eV/Å. Atoms tagged 0 stayed where the potentials put them, and those tagged 2 moved as one body. The undoped stacks' and crystalline oxides' values were calculated beforehand in the DFT code, with the same PAW files. A threshold shift is the vacuum step of a blank, which is the same stack with a layer of HfO₂, less this stack's.", "check_against_measurements": "This method missed its check: for six elements, differences between mean shifts were 0.32 V off, where 0.25 was allowed and predicting no change gives 0.44. That supports a large change's direction, and not its size. The other quantities are unchecked. Measured with Al alone, in other stacks: +40 mV for each 10¹⁴/cm² (Suarez-Segovia et al., IEEE Electron Device Letters), and +0.12 V for 0.56 nm of its oxide (Zheng et al., IEEE Transactions on Electron Devices, 2022). No measured shift was compared for Sn.", "limits": "There is no silicon channel, gate metal or fixed charge, and the layer was put at the interface by hand. The potentials have no explicit long-range electrostatics. PET-MAD's energies favour large dipoles more than r²SCAN's do, so it probably exaggerates differences between layers. The slab's free faces can set its gap. The melt's height is fixed by an assumed volume for each oxide, which the added thickness mostly repeats.", "note": "This is one small glass. Its step scatters from glass to glass by 0.6 to 1.2 V, depending on the layer, so only the mean of many is a prediction. A state's shares are as the DFT code divides it among the atoms, and another division would give other shares.", "zero_of_the_shifts": "The blank only adds HfO₂ to HfO₂, which should shift nothing, yet its vacuum step lies 0.26 ± 0.05 V from that of the stack with no layer, for an unknown cause. So the zero of these shifts is unsure by about that much, and those from the blank were mostly more negative than the measured ones.", "threshold_shift_of_all_cells_V": {"mean": 0.015, "standard_error": 0.067, "cells": 117, "mean_from_the_stack_with_no_layer": 0.282}, "r2SCAN": {"vacuum_step_hafnia_less_silica_eV": -2.011, "slab_gap_eV": 2.894, "highest_filled_state_shares": {"O": 0.96, "Si": 0.03, "Hf": 0.0, "Sn": 0.01, "Al": 0.0}, "lowest_empty_state_shares": {"O": 0.57, "Si": 0.01, "Hf": 0.11, "Sn": 0.3, "Al": 0.01}, "threshold_shift_V": 0.984, "largest_force_left_eV_per_angstrom": 0.109, "dopants": {"Al": {"effective_coordination_number": 4.39, "oxygen_bond_angstrom": 1.811, "share_of_its_oxygens_on_Si": 0.0, "share_of_its_oxygens_on_Hf": 1.0}, "Sn": {"effective_coordination_number": 5.12, "oxygen_bond_angstrom": 2.032, "share_of_its_oxygens_on_Si": 0.3, "share_of_its_oxygens_on_Hf": 0.67}}, "Si_O_Si_bridges": 42, "oxygens_on_one_Si": 12, "O_O_bonds": 0}, "structure_from_the_learned_potentials": {"cell_angstrom": [10.5, 10.5, 29.0], "elements": "O Si O Si O O O O O O Si O Si O O O O Si O Si O O O Si O O Si O O O O Si Si Si O O Si O Si O O O O O O O Si Si Si O Si O Si Si O Si O O O O Si O Si Si O O O O O O Si O O Hf O O O O O O O Hf O O Hf O O Hf Hf Hf Hf O O O O O Hf O O O O O Hf O Hf Hf Hf O Hf O Hf Hf O O O Hf O Hf Hf O O O O Hf O O O O O O Hf O O Hf O O Hf O O Hf Hf O O O O Sn Sn Sn O O Al O O O O Al O Sn Sn O Sn O O O O O O", "tags": "10001100010110110101101110011001111100011100111000100111100001000000010011211212221112221112221121211221212112211211211221221222211222112112221111111111111111111111111", "positions_angstrom": [[1.133, 3.049, 10.362], [8.499, 0.38, 6.462], [6.005, 5.307, 8.055], [9.253, 5.872, 6.997], [7.698, 2.357, 12.224], [6.674, 3.363, 10.106], [2.183, 1.842, 8.243], [8.112, 10.235, 7.906], [0.698, 2.908, 6.323], [6.875, 8.743, 9.167], [9.8, 2.844, 7.17], [9.543, 8.925, 9.731], [0.944, 1.79, 9.384], [5.594, 0.103, 7.436], [5.305, 1.411, 11.838], [6.56, 10.001, 13.14], [1.512, 9.627, 7.912], [5.112, 10.435, 12.542], [10.091, 1.973, 8.506], [8.309, 7.886, 9.394], [4.353, 4.348, 9.695], [7.318, 10.379, 5.45], [6.756, 0.859, 9.879], [8.118, 9.574, 13.103], [6.544, 3.429, 14.442], [7.854, 5.862, 6.165], [1.434, 7.113, 6.148], [8.281, 7.979, 13.189], [2.759, 8.354, 9.892], [1.994, 0.681, 5.883], [9.397, 4.352, 7.536], [10.126, 9.822, 10.92], [1.185, 8.202, 13.237], [4.063, 5.055, 11.127], [0.916, 3.339, 12.94], [4.585, 9.307, 11.495], [5.011, 2.874, 6.247], [5.503, 6.865, 5.947], [4.252, 7.87, 5.955], [7.401, 8.068, 17.597], [8.868, 10.319, 11.844], [0.63, 0.484, 10.349], [9.069, 6.907, 8.261], [4.816, 9.271, 5.239], [4.021, 0.036, 13.728], [4.983, 4.273, 12.207], [7.892, 3.399, 13.484], [2.5, 8.381, 8.303], [2.096, 2.129, 6.639], [8.59, 2.023, 6.44], [3.589, 8.045, 11.27], [5.71, 4.23, 5.666], [5.738, 3.947, 8.931], [1.087, 4.169, 11.536], [10.445, 5.272, 11.331], [6.614, 2.017, 11.04], [2.512, 4.914, 11.516], [1.685, 7.072, 7.768], [0.053, 6.23, 6.029], [9.991, 10.393, 6.156], [1.025, 9.971, 6.382], [5.669, 6.99, 16.249], [6.66, 10.376, 8.618], [6.28, 5.552, 6.454], [3.852, 8.416, 7.422], [5.303, 1.534, 5.365], [3.381, 3.003, 6.213], [5.571, 2.79, 7.792], [1.128, 8.597, 5.553], [1.271, 9.309, 14.465], [5.718, 0.02, 5.813], [2.946, 6.941, 5.462], [1.021, 2.504, 19.543], [5.333, 8.806, 17.299], [6.413, 9.264, 21.941], [0.905, 4.268, 16.016], [9.419, 8.279, 19.257], [6.41, 4.017, 21.942], [8.96, 2.962, 14.677], [8.163, 3.691, 23.753], [8.163, 8.942, 23.754], [4.661, 5.131, 22.236], [8.822, 10.186, 14.475], [0.954, 0.034, 20.036], [8.296, 3.55, 16.506], [9.912, 9.265, 21.938], [1.169, 1.248, 23.701], [8.161, 10.38, 22.228], [10.279, 10.19, 15.682], [2.628, 1.098, 19.33], [4.819, 2.538, 16.974], [9.915, 1.29, 21.747], [4.663, 1.248, 23.7], [2.909, 4.018, 21.943], [6.858, 2.33, 16.929], [4.74, 4.376, 16.255], [4.663, 10.378, 22.228], [3.833, 8.584, 15.914], [1.16, 3.688, 23.761], [4.558, 0.482, 16.674], [2.838, 5.345, 17.952], [6.412, 6.541, 21.751], [2.911, 7.794, 23.332], [1.412, 7.61, 19.441], [2.911, 2.542, 23.328], [3.123, 6.464, 19.573], [9.912, 2.544, 23.329], [9.579, 0.075, 17.853], [9.644, 1.64, 19.478], [1.158, 8.942, 23.755], [1.162, 5.129, 22.235], [10.029, 6.404, 19.68], [7.839, 2.648, 19.747], [2.914, 1.295, 21.74], [8.22, 0.079, 20.062], [3.676, 6.295, 16.162], [4.658, 3.689, 23.756], [6.572, 4.391, 19.53], [3.107, 10.348, 15.428], [9.915, 4.014, 21.942], [8.155, 1.252, 23.698], [1.86, 6.987, 16.074], [1.168, 6.501, 23.704], [1.161, 10.381, 22.227], [4.264, 7.799, 18.597], [2.916, 6.544, 21.748], [2.91, 9.269, 21.946], [9.912, 6.54, 21.751], [8.164, 6.5, 23.706], [10.383, 5.619, 17.874], [6.347, 1.134, 19.634], [6.41, 1.291, 21.742], [4.663, 8.938, 23.754], [6.413, 7.792, 23.333], [1.215, 5.196, 20.089], [5.333, 2.779, 18.978], [9.912, 7.797, 23.33], [10.281, 8.43, 16.647], [4.474, 0.35, 20.002], [6.41, 2.543, 23.326], [8.164, 5.13, 22.233], [4.662, 6.498, 23.71], [4.386, 6.653, 11.086], [6.573, 10.201, 18.265], [3.463, 5.583, 14.348], [0.047, 6.416, 15.909], [9.102, 6.412, 12.246], [1.246, 3.999, 18.117], [2.64, 7.901, 12.603], [4.794, 5.266, 20.096], [8.188, 9.398, 18.56], [2.878, 2.52, 17.872], [7.119, 4.982, 17.72], [0.39, 8.815, 11.961], [1.213, 1.14, 15.443], [7.269, 6.508, 16.786], [0.24, 6.92, 13.772], [1.539, 2.961, 14.71], [4.71, 4.089, 14.134], [3.506, 2.549, 14.847], [0.648, 9.15, 18.509], [2.104, 10.294, 17.73], [9.714, 2.909, 17.786], [8.062, 6.907, 10.649], [8.155, 4.899, 13.003], [8.283, 5.359, 20.121], [8.626, 5.802, 15.841]]}, "structure_after_r2SCAN": {"cell_angstrom": [10.5, 10.5, 29.0], "elements": "O Si O Si O O O O O O Si O Si O O O O Si O Si O O O Si O O Si O O O O Si Si Si O O Si O Si O O O O O O O Si Si Si O Si O Si Si O Si O O O O Si O Si Si O O O O O O Si O O Hf O O O O O O O Hf O O Hf O O Hf Hf Hf Hf O O O O O Hf O O O O O Hf O Hf Hf Hf O Hf O Hf Hf O O O Hf O Hf Hf O O O O Hf O O O O O O Hf O O Hf O O Hf O O Hf Hf O O O O Sn Sn Sn O O Al O O O O Al O Sn Sn O Sn O O O O O O", "tags": "10001100010110110101101110011001111100011100111000100111100001000000010011211212221112221112221121211221212112211211211221221222211222112112221111111111111111111111111", "positions_angstrom": [[1.163, 3.148, 10.263], [8.499, 0.38, 6.462], [6.005, 5.307, 8.055], [9.253, 5.872, 6.997], [7.829, 2.368, 12.122], [6.736, 3.408, 10.063], [2.183, 1.842, 8.243], [8.112, 10.235, 7.906], [0.698, 2.908, 6.323], [6.863, 8.758, 9.159], [9.8, 2.844, 7.17], [9.563, 8.983, 9.625], [0.957, 1.834, 9.364], [5.594, 0.103, 7.436], [5.388, 1.516, 11.78], [6.588, 10.008, 13.01], [1.512, 9.627, 7.912], [5.169, 10.515, 12.404], [10.091, 1.973, 8.506], [8.323, 7.934, 9.348], [4.342, 4.345, 9.653], [7.318, 10.379, 5.45], [6.81, 0.878, 9.853], [8.157, 9.616, 13.029], [6.701, 3.523, 14.311], [7.854, 5.862, 6.165], [1.434, 7.113, 6.148], [8.403, 8.036, 13.199], [2.754, 8.393, 9.878], [1.994, 0.681, 5.883], [9.397, 4.352, 7.536], [10.17, 9.846, 10.82], [1.286, 8.289, 13.082], [4.126, 5.149, 11.04], [0.92, 3.466, 12.804], [4.662, 9.412, 11.323], [5.011, 2.874, 6.247], [5.503, 6.865, 5.947], [4.252, 7.87, 5.955], [7.59, 8.209, 17.277], [8.934, 10.322, 11.777], [0.678, 0.539, 10.342], [9.069, 6.907, 8.261], [4.816, 9.271, 5.239], [4.043, 0.148, 13.54], [5.133, 4.416, 12.072], [8.042, 3.443, 13.337], [2.5, 8.381, 8.303], [2.096, 2.129, 6.639], [8.59, 2.023, 6.44], [3.683, 8.127, 11.18], [5.71, 4.23, 5.666], [5.738, 3.947, 8.931], [1.146, 4.291, 11.404], [10.55, 5.432, 11.176], [6.706, 2.061, 10.973], [2.592, 4.992, 11.47], [1.685, 7.072, 7.768], [0.053, 6.23, 6.029], [9.991, 10.393, 6.156], [1.025, 9.971, 6.382], [5.855, 7.151, 15.902], [6.66, 10.376, 8.618], [6.28, 5.552, 6.454], [3.852, 8.416, 7.422], [5.303, 1.534, 5.365], [3.381, 3.003, 6.213], [5.571, 2.79, 7.792], [1.128, 8.597, 5.553], [1.319, 9.451, 14.245], [5.718, 0.02, 5.813], [2.946, 6.941, 5.462], [1.21, 2.665, 19.251], [5.542, 8.954, 16.973], [6.588, 9.454, 21.616], [1.123, 4.415, 15.797], [9.586, 8.462, 18.971], [6.585, 4.208, 21.617], [9.115, 3.005, 14.515], [8.338, 3.881, 23.428], [8.338, 9.133, 23.429], [4.836, 5.322, 21.911], [8.785, 10.318, 14.387], [1.142, 0.201, 19.719], [8.45, 3.698, 16.295], [10.086, 9.456, 21.612], [1.344, 1.439, 23.376], [8.336, 10.57, 21.903], [10.356, 10.372, 15.44], [2.824, 1.257, 19.035], [5.002, 2.683, 16.694], [10.09, 1.481, 21.422], [4.838, 1.439, 23.375], [3.084, 4.209, 21.618], [7.053, 2.44, 16.792], [4.924, 4.549, 16.051], [4.838, 10.569, 21.904], [3.99, 8.714, 15.661], [1.335, 3.879, 23.436], [4.726, 0.63, 16.4], [3.006, 5.502, 17.684], [6.587, 6.732, 21.426], [3.086, 7.985, 23.007], [1.582, 7.786, 19.132], [3.086, 2.732, 23.003], [3.302, 6.651, 19.272], [10.087, 2.735, 23.004], [9.743, 0.254, 17.56], [9.82, 1.811, 19.198], [1.332, 9.132, 23.43], [1.337, 5.32, 21.91], [10.177, 6.592, 19.375], [8.02, 2.829, 19.472], [3.089, 1.486, 21.415], [8.396, 0.253, 19.745], [3.826, 6.488, 15.922], [4.833, 3.879, 23.431], [6.728, 4.566, 19.236], [3.196, 10.459, 15.269], [10.09, 4.204, 21.617], [8.33, 1.442, 23.373], [2.011, 7.189, 15.868], [1.343, 6.692, 23.379], [1.336, 10.572, 21.902], [4.454, 7.931, 18.264], [3.091, 6.735, 21.423], [3.085, 9.46, 21.621], [10.086, 6.731, 21.426], [8.339, 6.691, 23.381], [10.535, 5.766, 17.598], [6.535, 1.318, 19.294], [6.585, 1.482, 21.417], [4.838, 9.129, 23.429], [6.588, 7.983, 23.008], [1.378, 5.376, 19.782], [5.481, 2.964, 18.711], [10.087, 7.988, 23.005], [10.406, 8.594, 16.386], [4.666, 0.518, 19.689], [6.585, 2.734, 23.001], [8.339, 5.321, 21.908], [4.837, 6.689, 23.385], [4.47, 6.737, 10.961], [6.746, 10.335, 17.97], [3.591, 5.722, 14.146], [0.212, 6.571, 15.683], [9.207, 6.507, 12.159], [1.432, 4.167, 17.865], [2.768, 8.009, 12.528], [4.959, 5.452, 19.79], [8.354, 9.553, 18.246], [3.074, 2.678, 17.601], [7.263, 5.156, 17.423], [0.45, 8.781, 11.787], [1.329, 1.294, 15.206], [7.442, 6.658, 16.453], [0.386, 6.98, 13.609], [1.715, 3.095, 14.496], [4.892, 4.267, 13.977], [3.676, 2.722, 14.624], [0.817, 9.313, 18.195], [2.288, 10.437, 17.426], [9.894, 3.081, 17.53], [8.089, 7.018, 10.65], [8.293, 4.93, 12.832], [8.449, 5.544, 19.804], [8.804, 5.914, 15.562]]}, "run_times": ["melt and quench of 2 cells with the learned potential PET-MAD, 64 runs (167 atoms): 3,048 to 6,376 s each on 4 vCPUs (AMD EPYC, Intel Xeon).", "r²SCAN relaxation, 128 runs (167 atoms): 121 to 1,069 s each on 16 vCPUs (AMD EPYC, Intel Xeon).", "HSE06 single point, 2 runs (167 atoms): 649 to 962 s each on 16 vCPUs (Intel Xeon)."]}